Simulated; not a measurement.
{"formula": "MgRuAl", "space_group": "I4mm", "property": "Bader charges", "method": {"name": "r²SCAN, with Bader's analysis of the density", "program": "our DFT code", "known_error": "In our tests on over 100 crystals, our DFT code's and VASP's mean charges of an element differed by 0.01 e in the median, and by about 0.3 e at most, in perchlorates, where our DFT code's match a calculation with all the electrons."}, "notes": ["A Bader charge is not an oxidation state: in a salt it's usually smaller, and in an alloy it also counts how the atoms share the space.", "Our own script averages the atoms' charges, and gives any maximum of the density on a bond between two like atoms of a non-metal or metalloid to those atoms.", "Electrons between the atoms, as in an electride, count as an atom's unless the density has a maximum there."], "structure": {"cell": {"a": 3.167, "c": 9.21}, "sites": [["Mg", "2a", 0, 0, 0], ["Ru", "2a", 0, 0, 0.3253], ["Al", "2a", 0, 0, 0.7044]], "relaxed_in": "r²SCAN", "starting_structure": "a calculated one from the Alexandria database"}, "values": {"mean_charges_e": {"Mg": 1.56, "Ru": -2.83, "Al": 1.27}, "mean_basin_volumes_Å3": {"Mg": 5.6, "Ru": 29.8, "Al": 10.7}}, "ground_state": {"method": "r²SCAN", "program": "our DFT code", "energy_above_hull_meV_per_atom": 106, "magnetic_order": "none"}, "run_times": {"this_property": ["Our DFT code, r²SCAN single point with Bader charges (3 atoms, 4,608 k-points): 26 s on 4 vCPUs (Intel Xeon)."]}}